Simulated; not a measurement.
{"formula": "Nd3IrO7", "space_group": "P2_1/c", "property": "Bader charges", "method": {"name": "r²SCAN, with Bader's analysis of the density", "program": "our DFT code", "known_error": "In our tests on ten compounds of lanthanides with 4f in the core, our DFT code's charge on the lanthanide was 0.03 to 0.08 e higher than VASP's, and no other element's differed by more."}, "notes": ["Sites are numbered by element in the order of the structure's list, and are given only where an element's atoms differ by 0.05 e or more.", "A Bader charge is not an oxidation state: in a salt it's usually smaller, and in an alloy it also counts how the atoms share the space.", "Our own script averages the atoms' charges, and gives any maximum of the density on a bond between two like atoms of a non-metal or metalloid to those atoms.", "The values leave out spin–orbit coupling.", "The remaining notes are on the crystal's structure and ground state.", "Nd is calculated as trivalent, with its 4f electrons held in the core, so their moment and levels are left out. Its PAW file is pslibrary's, regenerated with an added f projector that was set by agreement with VASP.", "With spin–orbit coupling a gap in r²SCAN is usually too narrow, so it needn't be nearer the real one than the gap without.", "The ground state's values with spin–orbit coupling are our DFT code's without it, plus the changes that VASP finds in r²SCAN, since our DFT code can't add it with our PAW files that hold 4f electrons in the core.", "The magnetic orders were compared without spin–orbit coupling, which is strong on Ir, and can change which is lowest.", "r²SCAN can choose the wrong magnetic order, or give one to a crystal that really has none."], "caution": "The crystal's structure or ground state is in some doubt; see the notes after the results.", "values": {"mean_charges_e": {"Nd": 2.21, "Ir": 2.02, "O": -1.24}, "charges_of_unlike_sites_e": {"O1": -1.15, "O2": -1.23, "O3": -1.08, "O4": -1.13, "O5": -1.23, "O6": -1.42, "O7": -1.42}, "mean_basin_volumes_Å3": {"Nd": 16.3, "Ir": 11.6, "O": 13.3}}, "structure": {"cell": {"a": 6.646, "b": 7.492, "c": 13.227, "beta": 110.95}, "sites": [["Nd", "4e", 0.0282, 0.2446, 0.2915], ["Nd", "4e", 0.4117, 0.7413, 0.485], ["Nd", "4e", 0.4695, 0.0008, 0.745], ["Ir", "2a", 0, 0, 0], ["Ir", "2c", 0, 0, 0.5], ["O", "4e", 0.0213, 0.5473, 0.3627], ["O", "4e", 0.0809, 0.0408, 0.661], ["O", "4e", 0.0909, 0.7497, 0.549], ["O", "4e", 0.2935, 0.0411, 0.5158], ["O", "4e", 0.326, 0.0397, 0.054], ["O", "4e", 0.3381, 0.7248, 0.8017], ["O", "4e", 0.3927, 0.236, 0.3299]], "relaxed_in": "r²SCAN", "starting_structure": "a calculated one from the Materials Project"}, "ground_state": {"method": "r²SCAN", "program": "our DFT code", "energy_above_hull_meV_per_atom": 0, "magnetic_order_without_4f_moments": "ferrimagnetic"}, "notes_on_the_results": {"notes": ["The remaining notes are on the crystal's structure and ground state.", "Its opposed Ir moments are equal, as in an antiferromagnet, and it counts as ferrimagnetic only because no symmetry relates their sites.", "The ground state's band edges weren't searched for again with spin–orbit coupling, so its gap with that may be too wide.", "Without a U, the gap in r²SCAN of a compound with moments on an open d shell can be several times too narrow.", "By the formula's charges, its Ir has four 5d electrons, and in an octahedron spin–orbit coupling usually leaves such an ion with no moment (J = 0). So the real crystal may well have no moments on Ir, and no order of them. In our tests K₂OsBr₆ and Ba₂YIrO₆ kept their moments even with the coupling, though both are really non-magnetic (Warzanowski et al., doi:10.1103/PhysRevB.108.125120, 2023; and Hammerath et al., arXiv:1707.06027, 2017)."]}, "run_times": {"this_property": ["Our DFT code, r²SCAN single point with Bader charges (44 atoms, 72 k-points, spin-polarised): 2.2 min on 16 vCPUs (AMD EPYC)."]}}